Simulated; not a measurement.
{"formula": "LiRh(SO4)2", "space_group": "C2/m", "property": "band gap", "method": {"name": "HSE06, without phonons or spin–orbit coupling, but for the values that name the coupling", "program": "dft", "known_error": "In our tests on 13 compounds of Ru, Rh or Os without moments, to which it gave under 2.3 eV, HSE06's gap was always wider than the measured one, by 0.35 eV on average."}, "notes": ["If this gap lies between the filled and the empty d levels of Rh, excitations within that shell can absorb light far below it.", "Coordinates of k are in the reciprocal axes of the conventional cell."], "structure": {"cell": {"a": 7.873, "b": 5.174, "c": 6.499, "beta": 92.01}, "sites": [["Li", "2a", 0, 0, 0], ["Rh", "2c", 0, 0, 0.5], ["S", "4i", 0.3473, 0, 0.2672], ["O", "4i", 0.2431, 0, 0.082], ["O", "4i", 0.254, 0, 0.4614], ["O", "8j", 0.0383, 0.2654, 0.7312]], "relaxed_in": "r²SCAN", "starting_structure": "a calculated one, made by putting other elements into a structure from the Materials Project or the Crystallography Open Database and relaxing it with the learned potential PET-OMat"}, "values": {"band_gap_eV": 3.37, "gap_type": "indirect, but nearly direct", "valence_top_at": "zone-boundary point k = (1, 0, 0)", "conduction_bottom_at": "zone-boundary point k = (0.5, 0.5, −0.5)", "least_direct_gap_eV": 3.39, "least_direct_gap_at": "zone-boundary point k = (0.5, 0.5, −0.5)", "band_gap_with_spin_orbit_eV": 3.37}, "ground_state": {"method": "r²SCAN", "program": "dft", "energy_above_hull_meV_per_atom": 0, "band_gap_eV": 1.78, "magnetic_order": "none"}, "notes_on_the_results": {"notes": ["Spin–orbit coupling doesn't change the gap in r²SCAN on this structure, and so is taken not to change HSE06's."]}, "run_times": {"this_property": ["HSE06 single point with band energies (12 atoms, 75 k-points, bands at 6 k-points): 21 s on 16 vCPUs (Intel Xeon).", "r²SCAN+SOC single point with band energies (12 atoms, 75 k-points, with a search for the band edges over many further k-points): 8 s on 16 vCPUs (Intel Xeon).", "Together these used 7.7 vCPU-minutes.", "Of these, the runs added for a study of the band edges with spin–orbit coupling (methods run: r²SCAN+SOC) used 2.1 vCPU-minutes.", "A calculation may also rest on runs that weren't added for it."]}}